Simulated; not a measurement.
{"formula": "Ca3VN3", "space_group": "Cmcm", "property": "point defect", "of": {"defect": "interstitial H"}, "method": {"name": "HSE06 supercell at one k-point, with the atoms held where r²SCAN left them after a search in PBEsol, and corrected for its size", "program": "VASP 6.6.1, with our DFT code for the band gap and the permittivities, and pydefect 0.10.1 for the correction", "known_error": "Hydrogen's levels were 0.09 eV from measured ones on average in eight semiconductors."}, "notes": ["Charges from +1 to −1 were calculated, in a supercell of 56 atoms whose images lie 9.9 Å apart. There, at one mean-value k-point, away from Γ, VASP relaxed 14 defect structures with PBEsol, and then, with r²SCAN, the best at each charge that the defect held. A relaxation stops, often at its first step in the second functional, once it is predicted to gain under 4 meV more in the first or 8 meV in the second, and that gain is counted. One that runs out of steps may have up to 50 meV left. The size correction (after Kumagai and Oba) uses a static permittivity of 14 to 20 by axis.", "Only its likeliest places were calculated, so a lower one may have been missed. Only the nearest neighbours are listed, so longer bonds may be left out."], "values": {"host_band_gap_eV": 1.88, "stable_charges": [1, 0], "transition_levels": [{"charges": "+1/0", "above_valence_band_eV": 0.95, "below_conduction_band_eV": 0.94}]}, "structure": {"cell": {"a": 8.49, "b": 10.329, "c": 5.053}, "sites": [["Ca", "4c", 0, 0.1083, 0.25], ["Ca", "8g", 0.2138, 0.3848, 0.25], ["V", "4c", 0, 0.6973, 0.25], ["N", "4c", 0, 0.8728, 0.25], ["N", "8g", 0.1928, 0.6241, 0.25]], "relaxed_in": "r²SCAN", "starting_structure": "a measured one from the Crystallography Open Database"}, "ground_state": {"method": "r²SCAN", "program": "our DFT code", "energy_above_hull_meV_per_atom": 0, "magnetic_order": "none"}, "notes_on_the_results": {"notes": ["VASP then ran HSE06 on three of the defect's structures and on the perfect cell, with the atoms held. Those are the states that were stable in r²SCAN or might become so, and the hybrid hasn't tested any other charge. The valence-band top is the perfect cell's highest level, moved by r²SCAN's step from its k-point to the true top, and the gap of 1.9 eV is HSE06's by our DFT code.", "As the Fermi level rises through the gap, the defect's charge goes from +1 to 0. (+1/0) lies 0.95 eV above the valence-band top and 0.94 eV below the conduction-band bottom. No negative state was found to be stable in the gap (though the crossing (0/−1) lies only 0.06 eV inside the conduction band).", "Counting from the valence-band top, the study from r²SCAN's energies, in the same gap, has (+1/0) at 0.93 eV.", "At a charge of +1, it has 1 V at 1.68 Å. At a charge of 0, with one unpaired electron and 61% of the atoms' spin on one V, it has 1 V at 1.83 Å and 3 Ca at 2.14 Å.", "The remaining notes are on the crystal's structure and ground state.", "At its size, the gap in r²SCAN is typically 20 to 40% too narrow, by our tests, and can be under half the real one."]}, "run_times": {"this_property": ["Our DFT code, r²SCAN single point (14 atoms, 48 k-points): 7 s on 4 vCPUs (AMD EPYC).", "Our DFT code, HSE06 single point with band energies (14 atoms, 64 k-points, bands at 2 k-points): 77 s on 16 vCPUs (AMD EPYC).", "Our DFT code, r²SCAN single point with band energies (14 atoms, 90 k-points, bands at 4 k-points): 14 s on 4 vCPUs (AMD EPYC).", "Our DFT code, r²SCAN DFPT Γ-point phonons, permittivity and Born charges with their ground state (14 atoms, 90 k-points, 432-point k-mesh for the density and further k-points of its own for the field's response): 1.8 min on 16 vCPUs (AMD EPYC).", "pydefect, finite-size charge corrections, 16 runs: 2 to 3 s each on 4 vCPUs, summing to 35 s.", "Its runs, timed or not, include those on the perfect crystal, and the semilocal search for the defect's structures."]}}